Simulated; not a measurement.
{"formula": "C16H22N2O4S", "space_group": "P1", "property": "effective masses", "method": {"name": "r²SCAN+rVV10 without spin–orbit coupling or phonons, as the bare bands' conductivity masses, averaged over each edge's carriers at 300 K", "program": "The DFT code and BoltzTraP2 26.3.1", "known_error": "We have no test on crystals of molecules, whose masses depend strongly on the functional, and whose real carriers often hop as small polarons."}, "notes": ["A carrier's mass is the harmonic mean over directions.", "The distance to the next band is the least at one k-point, among the states within 0.1 eV of the edge.", "Values are capped at 50 mₑ. A heavier mass is only rough, and the interpolation's noise can make it far too light.", "Coordinates of k are in the reciprocal axes of the conventional cell."], "caution": "The crystal's structure or ground state is in some doubt; see the notes after the results.", "values": {"electron_mass_mₑ": 1.7, "electron_masses_by_direction_mₑ": {"at 14° from a": 0.69, "at 15° from the normal to the ac plane": 3.1, "normal to the ab plane": "over 50"}, "electron_density_of_states_mass_mₑ": 2.5, "effective_density_of_conduction_states_at_300_K_per_cm3": 9.9e+19, "conduction_bottom_at": "zone-boundary point k = (0.5, 0.5, 0)", "distance_to_the_next_conduction_band_eV": 1.62, "hole_mass_mₑ": 2.1, "hole_masses_by_direction_mₑ": {"at 7° from a": 0.81, "at 9° from the normal to the ac plane": 5.5, "normal to the ab plane": "over 50"}, "hole_density_of_states_mass_mₑ": 3.1, "effective_density_of_valence_states_at_300_K_per_cm3": 1.4e+20, "valence_top_at": "zone-boundary point k = (0.5, 0.5, 0.5)", "distance_to_the_next_valence_band_eV": 0.95}, "structure": {"cell": {"a": 5.12, "b": 5.746, "c": 15.14, "alpha": 82.33, "beta": 82.45, "gamma": 68.43}, "sites": [["C", "1a", 0, 0, 0], ["C", "1a", 0.0029, 0.9137, 0.3421], ["C", "1a", 0.0975, 0.1901, 0.0068], ["C", "1a", 0.1441, 0.3622, 0.7134], ["C", "1a", 0.1696, 0.8704, 0.132], ["C", "1a", 0.2742, 0.6978, 0.2139], ["C", "1a", 0.3573, 0.5957, 0.7748], ["C", "1a", 0.4785, 0.6199, 0.8532], ["C", "1a", 0.58, 0.5291, 0.193], ["C", "1a", 0.5684, 0.3395, 0.4378], ["C", "1a", 0.6071, 0.7881, 0.8518], ["C", "1a", 0.6869, 0.9053, 0.5227], ["C", "1a", 0.7299, 0.8165, 0.9268], ["C", "1a", 0.7929, 0.1126, 0.4806], ["C", "1a", 0.865, 0.9802, 0.9254], ["C", "1a", 0.9263, 0.1916, 0.5496], ["H", "1a", 0.0306, 0.3197, 0.5176], ["H", "1a", 0.0796, 0.0282, 0.583], ["H", "1a", 0.0892, 0.3479, 0.9583], ["H", "1a", 0.1149, 0.183, 0.73], ["H", "1a", 0.1405, 0.5842, 0.2297], ["H", "1a", 0.2879, 0.354, 0.6531], ["H", "1a", 0.4239, 0.8526, 0.3091], ["H", "1a", 0.4158, 0.4395, 0.49], ["H", "1a", 0.4632, 0.4976, 0.9133], ["H", "1a", 0.4567, 0.2853, 0.3924], ["H", "1a", 0.5517, 0.9641, 0.5836], ["H", "1a", 0.5971, 0.4322, 0.1342], ["H", "1a", 0.5677, 0.8577, 0.4781], ["H", "1a", 0.6196, 0.9063, 0.7901], ["H", "1a", 0.6524, 0.388, 0.2489], ["H", "1a", 0.6649, 0.4695, 0.4017], ["H", "1a", 0.7157, 0.6405, 0.1787], ["H", "1a", 0.7154, 0.6992, 0.9884], ["H", "1a", 0.7623, 0.2892, 0.5996], ["H", "1a", 0.8655, 0.7382, 0.5419], ["H", "1a", 0.8732, 0.1064, 0.8658], ["H", "1a", 0.9446, 0.5154, 0.7025], ["O", "1a", 0.0337, 1.0137, 0.4133], ["O", "1a", 0.2647, 0.4004, 0.7883], ["O", "1a", 0.3395, 0.7288, 0.7044], ["O", "1a", 0.7852, 0.8939, 0.3246], ["N", "1a", 0.0445, 0.8197, 0.072], ["N", "1a", 0.2497, 0.8349, 0.29], ["S", "1a", 0.2408, 0.1473, 0.1056]], "relaxed_in": "r²SCAN+rVV10", "starting_structure": "a measured one from the Crystallography Open Database"}, "ground_state": {"method": "r²SCAN+rVV10", "program": "dft", "energy_above_hull_meV_per_atom": 174, "magnetic_order": "none"}, "notes_on_the_results": {"notes": ["The conduction band comes within 0.02 eV of its bottom at the zone-boundary point k = (0.5, 0.5, 0.5) too.", "Electrons, whose edge lies at the zone-boundary point k = (0.5, 0.5, 0): 0.69 mₑ at 14° from a, 3.06 at 15° from the normal to the ac plane and over 98000 normal to the ab plane, with a harmonic mean of 1.69. Their band comes within 0.02 eV of that edge at the zone-boundary point k = (0.5, 0.5, 0.5), where the gap counts as direct. Their density-of-states mass, with all bands and valleys, is 2.49 mₑ. At the edge's own wavevector, the next band lies 1.73 eV higher. Among the states within 0.1 eV of the edge, that vertical distance falls to about 1.62 eV.", "Holes, whose edge lies at the zone-boundary point k = (0.5, 0.5, 0.5): 0.81 mₑ at 7° from a, 5.46 at 9° from the normal to the ac plane and 5700 normal to the ab plane, with a harmonic mean of 2.11. Their density-of-states mass, with all bands and valleys, is 3.11 mₑ. At the edge's own wavevector, the next band lies 1.19 eV lower. Among the states within 0.1 eV of the edge, that vertical distance falls to about 0.95 eV.", "The remaining notes are on the crystal's structure and ground state.", "Its volume ends 7% smaller than in the measured structure from which it began. The calculation leaves out thermal and zero-point expansion.", "In our tests on crystals of molecules, so narrow a gap in r²SCAN+rVV10 was typically 25 to 40% narrower than HSE06's, which may itself be too narrow."]}, "run_times": {"this_property": ["r²SCAN+rVV10 single point with band energies, 6 runs (45 atoms, 30 k-points): from 8 s (bands at 1 k-point) to 45 s (bands at 320 k-points) on 16 vCPUs (AMD EPYC), summing to 3.1 min.", "BoltzTraP2, band interpolation and Boltzmann transport (45 atoms, 2 bands, 525 irreducible k-points): 6 s on 4 vCPUs (Intel Xeon).", "Together these used 50 vCPU-minutes."]}}